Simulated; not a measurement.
{"formula": "YSc3Rh4", "space_group": "R-3m", "property": "electric field gradients and quadrupole couplings", "method": {"name": "r²SCAN", "program": "dft", "known_error": "In our tests on 74 crystals, 83 quadrupole couplings of various elements lay typically 10% from the measured ones, and within 25% four times in five, though small ones can be far off."}, "notes": ["The gradients are for atoms at rest. Vzz is the tensor's principal value of largest size. A coupling is the size of eQVzz/h, for the isotope's tabulated quadrupole moment Q (Stone, IAEA, INDC(NDS)-0833, 2021). A site's number counts its element's sites in the structure's order."], "caution": "Some of these results are doubtful; see the notes after them.", "structure": {"cell": {"a": 4.609, "c": 22.706}, "sites": [["Y", "3a", 0, 0, 0], ["Sc", "3b", 0, 0, 0.5], ["Sc", "6c", 0, 0, 0.2471], ["Rh", "6c", 0, 0, 0.1275], ["Rh", "6c", 0, 0, 0.3785]], "relaxed_in": "r²SCAN", "starting_structure": "a calculated one from the Alexandria database"}, "values": {"sites": {"Y": {"Vzz_1e21_V_per_m2": 0.41, "asymmetry": 0.0}, "Sc1": {"Vzz_1e21_V_per_m2": -0.34, "asymmetry": 0.0, "Vzz_axis": "along c (towards a neighbouring Rh)", "isotope": "45Sc", "quadrupole_coupling_size_MHz": 1.83, "highest_NQR_line_MHz": 0.393}, "Sc2": {"Vzz_1e21_V_per_m2": 0.19, "asymmetry": 0.0, "Vzz_axis": "along c (towards a neighbouring Rh)", "isotope": "45Sc", "quadrupole_coupling_size_MHz": 1.03, "highest_NQR_line_MHz": 0.222}, "Rh1": {"Vzz_1e21_V_per_m2": 2.02, "asymmetry": 0.0}, "Rh2": {"Vzz_1e21_V_per_m2": -1.91, "asymmetry": 0.0}}}, "ground_state": {"method": "r²SCAN", "program": "dft", "energy_above_hull_meV_per_atom": 26, "magnetic_order": "none"}, "notes_on_the_results": {"notes": ["At Y, Rh1 and Rh2, a coarser mesh of k-points may change the gradient by up to a quarter, or by 0.04 × 10²¹ V/m² where it is small."]}, "run_times": {"this_property": ["r²SCAN single point with electric field gradients (8 atoms, 2,916 k-points): 14 s on 16 vCPUs (AMD EPYC).", "r²SCAN single point with electric field gradients (8 atoms, 1,372 k-points): 25 s on 4 vCPUs (AMD EPYC).", "Together these used 5.4 vCPU-minutes."]}}